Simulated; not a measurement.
{"formula": "YbCmSe3", "space_group": "Cmcm", "property": "plasma frequency and Fermi velocity", "method": {"name": "r²SCAN+rVV10", "program": "The DFT code and BoltzTraP2 26.3.1", "known_error": "In our tests on 28 metals, its plasma frequencies missed the measured ones by 13% in the median and were mostly too high, most of all in the magnets Fe and FeSn, at 1.7 and 2.6 times the measured."}, "notes": ["BoltzTraP2 interpolated the bands from 396 irreducible k-points. The sums over the Fermi surface are at 300 K, without spin–orbit coupling. The plasma frequency is Drude's, unscreened. All electrons are taken to have one mean free path λ, which isn't calculated. Correlations that make electrons heavier are left out.", "In reality an actinide's 5f bands are much changed by spin–orbit coupling and by correlation, which are left out, so these figures are only a rough guide wherever those bands reach the Fermi level.", "These are the figures of the magnetic order that is given, and can change much with that order.", "The remaining notes are on the crystal's structure and ground state.", "Nearly all the compounds of Cm from which the hull is built are copies of like elements' compounds, so a missing competing phase is likelier than usual.", "r²SCAN binds trivalent Yb too weakly, by about 0.6 eV for each Yb atom beyond its usual error, and divalent YbCl₂ by 0.4, in our tests against measurement. It also puts Yb's filled 4f levels too high, which narrows the gap of a compound of divalent Yb or closes it.", "r²SCAN+rVV10 can give a metal moments that are too large, or that the real one lacks, and can choose the wrong order."], "caution": "The crystal's structure or ground state is in some doubt; see the notes after the results.", "values": {"plasma_frequency_eV": 1.19, "rms_fermi_velocity_1e5_m_per_s": 1.39, "resistivity_times_mean_free_path_1e-16_ohm_m2": 76.1, "lowest_plasma_frequency_eV": 0.96, "highest_plasma_frequency_eV": 1.32, "resistivity_times_mean_free_path_along_best_axis_1e-16_ohm_m2": 54.3, "resistivity_times_mean_free_path_along_worst_axis_1e-16_ohm_m2": 143, "spin_polarisation_of_current_percent": -12}, "structure": {"cell": {"a": 3.986, "b": 13.034, "c": 9.872}, "sites": [["Yb", "4a", 0, 0, 0], ["Cm", "4c", 0, 0.2507, 0.25], ["Se", "4c", 0, 0.9099, 0.25], ["Se", "8f", 0, 0.3538, 0.567]], "relaxed_in": "r²SCAN+rVV10", "starting_structure": "a guess, made by putting other elements into another crystal's structure, with its cell estimated from like compounds, by learned potentials and a fit to DFT's volumes"}, "ground_state": {"method": "r²SCAN+rVV10", "program": "dft", "energy_above_hull_meV_per_atom": 43, "magnetic_order": "ferrimagnetic", "kind_of_order_is_decided_in_this_method": false}, "notes_on_the_results": {"notes": ["The plasma frequency is 1.32 eV along c, 1.25 along a and 0.96 along b, with a root mean square of 1.19.", "The resistivity times λ is 54.3 × 10⁻¹⁶ Ω m² along a, 71.3 along c and 143 along b, with a harmonic mean of 76.1.", "The mean plasma frequency is 0.79 eV for the majority spin and 0.89 eV for the minority spin, which add in squares. In these sums the two spins have 0.64 and 0.08 states per eV and atom, with root-mean-square velocities of 0.98 and 3.17 × 10⁵ m/s. With one relaxation time, the current's spin polarisation is 12%, in favour of the minority spin.", "The remaining notes are on the crystal's structure and ground state.", "Two compounds that might be among its lowest competing phases, Yb₁₁Cm₄Se₂₂ (structure by analogy, space group C2/m, with 37 atoms in its primitive cell) and Yb₃CmSe₆ (structure by analogy, space group P2_1/m, with 20 atoms in its primitive cell), went uncalculated, so the energy above the hull may be too low.", "One structure of this formula that might lie lower, YbCmSe₃ (structure by analogy, space group P2_1/m, with 20 atoms in its primitive cell), went uncalculated, so the energy above the hull may be too low.", "The magnetic order is undecided, since the lowest states are too close to rank with confidence.", "With an open 4f shell on Yb, the crystal may really have a gap: in our tests r²SCAN left none in NaYbS₂, to which HSE06 gave 2.2 eV."]}, "run_times": {"this_property": ["r²SCAN+rVV10 single point with band energies, 5 runs (10 atoms, 480 k-points, spin-polarised): from 3.8 min (bands at 168 k-points) to 6.6 min (bands at 396 k-points) on 16 vCPUs (Intel Xeon), summing to 27 min.", "BoltzTraP2, band interpolation and Boltzmann transport, 3 runs (10 atoms): from 3 s (12 bands, 168 irreducible k-points) to 4 s (11 bands, 66 irreducible k-points) on 4 vCPUs (Intel Xeon), summing to 10 s.", "Together these used 7.1 vCPU-hours."]}}